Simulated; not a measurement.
{"formula": "BaCaFeSe3", "space_group": "Cmcm", "property": "magnetic ordering temperature, exchange couplings and magnons", "method": {"name": "r²SCAN linear response, with a classical Monte Carlo", "program": "The DFT code and UppASD 6.0.2"}, "notes": ["These values belong to the calculated collinear order, which may well not be the real one, and another order would have others.", "The spins are turned slightly, with all the electrons free to relax, and the energy is mapped on E = −Σ J e·e over pairs of unit vectors, so a positive J favours parallel spins.", "The model leaves out anisotropy, which can hold a collinear order against a small gain.", "The Curie–Weiss temperature is much rougher than an ordering temperature, and can have the wrong sign where couplings compete.", "A coupling's neighbours are the number of such pairs that an atom of its first site has, on average.", "With the same couplings, quantum spins S would have mean-field and Curie–Weiss temperatures (S + 1)/S times as large as these classical ones.", "An element's sites are numbered as they come in the structure.", "The remaining notes are on the crystal's structure and ground state.", "r²SCAN's large moments can open a gap in a chalcogenide or pnictide of Fe, Co or Ni that is really a metal, as FeSe is, though a real gap may also be over twice as wide.", "r²SCAN+rVV10 can choose the wrong magnetic order, or give one to a crystal that really has none."], "caution": "Some of these results are doubtful; see the notes after them.", "structure": {"cell": {"a": 4.272, "b": 13.81, "c": 10.954}, "sites": [["Ba", "4c", 0, 0.2597, 0.25], ["Ca", "4a", 0, 0, 0], ["Fe", "4c", 0, 0.5378, 0.25], ["Se", "4c", 0, 0.9368, 0.25], ["Se", "8f", 0, 0.3622, 0.5688]], "relaxed_in": "r²SCAN+rVV10", "starting_structure": "a calculated one from the Open Quantum Materials Database"}, "values": {"neel_temperature_K": null, "mean_field_temperature_K": null, "curie_weiss_temperature_K": -140, "model_keeps_the_order": false, "magnon_bandwidth_meV": null, "mean_spins_with_what_they_induce_μB": {"Fe": 3.96}, "chief_couplings": [{"pair": "Fe–Fe", "distance_Å": 4.27, "neighbours": 2, "spins": "parallel", "J_meV": -5.05}, {"pair": "Fe–Fe", "distance_Å": 5.58, "neighbours": 2, "spins": "opposed", "J_meV": -3.12}, {"pair": "Fe–Fe", "distance_Å": 7.02, "neighbours": 4, "spins": "opposed", "J_meV": -3.92}, {"pair": "Fe–Fe", "distance_Å": 7.23, "neighbours": 4, "spins": "parallel", "J_meV": 0.24}, {"pair": "Fe–Fe", "distance_Å": 8.3, "neighbours": 4, "spins": "opposed", "J_meV": -1.5}]}, "ground_state": {"method": "r²SCAN+rVV10", "program": "dft", "energy_above_hull_meV_per_atom": 54, "magnetic_order": "antiferromagnetic"}, "notes_on_the_results": {"notes": ["In this calculation it is an insulator. The moments on Se1 (0.12 μB) and Se2 (0.14 μB) count as induced, and not as spins. Induced moments are by Hirshfeld's partitioning.", "All of one atom's couplings add up to: Fe +18.9 meV. In such a sum each counts as positive where it favours this order. The model fades them out between 7 and 14 Å, and each sum is of the faded ones, though the chief couplings are given whole. In the model, parallel spins lie 28 meV per spin above this order, with the structure held.", "Cooled in UppASD, the model ends in a spiral or canted state, 0.39 meV per spin below this order. That gain is 4.0% of the cooled state's energy. In that state the Fe–Fe pairs at 4.27 Å that are parallel in this order have a mean cosine of −1.00, and the Fe–Fe pairs at 5.58 Å that are opposed in this order have a mean cosine of +1.00.", "In a classical Monte Carlo (UppASD) the cooled state orders at 37 K, against 76 K in mean field. Since that state isn't the collinear order that was calculated, neither of its temperatures is given as a value. Couplings from small turns may not hold so far from the calculated order, so they suggest only that turning some spins would lower it. In one direction its order has next to no stiffness, since its layers or chains are hardly coupled or since couplings cancel, and a lone layer or chain of such spins never quite orders. So the Monte Carlo's figure is only an estimate: the temperature at which the order spreads across the finite sample that was simulated, or across one of its layers. Whether and where the real crystal orders would depend on its anisotropy and on quantum fluctuations, which are left out.", "The response is on a k-mesh of 96 points, with a smearing of 0.05 eV.", "For Cr, Mn, Fe and Ni, r²SCAN's couplings are usually too strong (judging by Alaei et al., arXiv:2504.15764). Classical spins order too low, which partly hides that in the temperature."]}, "run_times": {"this_property": ["r²SCAN single point (12 atoms, 81 k-points, spin-polarised, light settings): 29 s on 4 vCPUs (AMD EPYC).", "r²SCAN single point with exchange couplings (12 atoms, 96 k-points, spin-polarised): 6.6 min on 16 vCPUs (Intel Xeon).", "UppASD, classical Heisenberg Monte Carlo temperature scan with the model's ground state (2 spins and 74 couplings per cell, supercells of some thousands of spins): 3.8 min on 2 vCPUs (AMD EPYC).", "Together these used 1.9 vCPU-hours."]}}